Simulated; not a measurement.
{"subject": "a clean grain boundary", "material": "Ru (hcp)", "boundary": "(41-53) twin boundary", "method": "Plane-wave PAW DFT in our DFT code, at 0 K, without vibrations or spin–orbit coupling. The cell is a periodic bicrystal of 102 atoms, with two equivalent boundaries about 13 Å apart. r²SCAN relaxed its atoms (to 0.01 eV/Å, from a shaken start in place of the program's test for saddles) and its third vector, with the other two held at r²SCAN's bulk lattice. The boundary's energy is the bicrystal's excess over the perfect crystal, on the same k-points in the plane. The work of separation is the energy to part one boundary into two faces in the same repeat, so it has no plastic work and no larger reconstruction. The faces are as the cut leaves them, and may keep part of the boundary. r²SCAN relaxed the faces on a coarser mesh, and their energy is on the bicrystal's. The values in PBEsol and RPBE are single points on r²SCAN's structures, scaled evenly to each method's own bulk volume. The bicrystal's mesh has 62 k-points, a Gaussian smearing of 0.15 eV is extrapolated to none, and the smooth cutoff's middle is 450 eV in r²SCAN, 450 eV in PBEsol and 450 eV in RPBE. The search for lower electronic states was on for these energies.", "search": "Potentials only proposed the structures. 1,335 trials, many with annealing, varied the grains' slide and the boundary's number of atoms, in repeats of up to 2 coincidence cells. Most ran on the learned potential NEP89, and the learned potential PET-MAD ranked the best. The first two searches, which were independent, ended on the same energy. r²SCAN relaxed 3 candidates, and this is the lowest that ended soundly, or the simplest within 0.003 J/m² plus 0.7% of it. The cut is the weakest that the potential found among 101 flat and wavy ones, with the two weakest compared in r²SCAN.", "lab_check": "This sort missed its lab check, of clean boundaries in metals. The median of three of our higher-energy boundaries stood for a polycrystal. The energies were measured hot, and ours are at 0 K. Works of separation are unchecked.", "our_tests": "These are of samples from all our crystals. Of 62 boundaries searched again, about three times as long and from other seeds, 4 fell by 3 to 5% in energy and no other by over 1%. In 30, grains 1.7 times as thick changed the energy by 1.3% on average (at most 6.5%), and the excess volume by 0.03 Å (10% of its mean). Relaxing 13 again, with no symmetry and the program's own tolerances and test for saddles, left 12 within 0.5%, while one grain of the other transformed. On six, VASP's r²SCAN was within 3% of our DFT code's in the work of separation, and in the energy within 4%, or 0.003 J/m² for a twin of 0.02.", "geometry": {"relation": "The upper grain is the lower one turned by 180° about the boundary's normal.", "disorientation_deg": 45, "lower_grain's_directions": {"x": "[1-10-1]"}, "r²SCAN_lattice_constants_A": [2.704, 2.704, 4.262], "in_series": ["twins by 180° about the boundary's normal"]}, "boundary_energy_J_m2": {"r²SCAN": 2.193, "PBEsol": 2.346, "RPBE": 2.004}, "work_of_separation_J_m2": {"r²SCAN": 4.65, "PBEsol": 4.97, "RPBE": 3.85}, "agreement": "The methods agree on the sign of the boundary's energy, and span 16% of r²SCAN's value. The methods agree on the sign of the work of separation, and span 24% of r²SCAN's value.", "r²SCAN_form": {"about": "A bond joins atoms within 3.24 Å. An atom is disturbed if its nearest shells, of twelve or more atoms, lie, as a root mean square, over a tenth of the shortest bond from their places in either grain. A hole's radius is the distance from its middle to the nearest nucleus. Counts are for one boundary.", "excess_volume_A3_per_A2": 0.33, "repeat_in_coincidence_cells": 1, "repeat's_area_A2": 56.1, "the_boundary's_plane_is": "no mirror or glide plane", "disturbed_atoms_per_nm2": 32.1, "net_bonds_missing_per_nm2": 17.8, "bonds_cut_in_separation_per_nm2": 41.0, "shortest_distances_A": {"bicrystal": {"Ru–Ru": 2.26}, "bulk": {"Ru–Ru": 2.64}}, "roomiest_hole's_radius_A": {"bicrystal": 2.22, "bulk": 1.89}}, "r²SCAN_sites": {"about": "The 12 most disturbed of the boundary's unlike sites, and then the bulk's.", "columns": ["element", "height_over_the_boundary_A", "in_each_repeat", "bonds", "shortest_bond_A", "mean_bond_A", "voronoi_volume_A3", "bader_charge_e"], "rows": [["Ru", -0.14, 1, 10, 2.49, 2.57, 13.1, -0.01], ["Ru", 0.98, 1, 10, 2.26, 2.64, 14.0, -0.01], ["Ru", -0.14, 1, 10, 2.55, 2.61, 13.8, -0.03], ["Ru", 1.04, 1, 10, 2.36, 2.68, 14.6, -0.03], ["Ru", -0.18, 1, 13, 2.64, 2.85, 16.0, -0.01], ["Ru", -0.14, 1, 12, 2.64, 2.72, 14.4, -0.04], ["Ru", -1.28, 1, 10, 2.26, 2.6, 13.4, 0.0], ["Ru", -1.33, 1, 10, 2.36, 2.64, 14.2, -0.02], ["Ru", -0.55, 1, 12, 2.64, 2.82, 16.0, 0.0], ["Ru", 1.46, 1, 11, 2.49, 2.71, 15.0, 0.02], ["Ru", -1.75, 1, 11, 2.51, 2.7, 14.9, 0.0], ["Ru", 1.25, 1, 11, 2.54, 2.68, 14.5, 0.0], ["Ru", "bulk", null, 12, 2.64, 2.67, 13.5, 0.0]]}, "r²SCAN_other_forms": [{"repeat_in_coincidence_cells": 1, "boundary_energy_J_m2": 2.207, "excess_volume_A3_per_A2": 0.32}, {"repeat_in_coincidence_cells": 1, "boundary_energy_J_m2": 2.266, "excess_volume_A3_per_A2": 0.33}], "r²SCAN_structure": {"about": "The relaxed bicrystal, in Cartesian Å. One boundary lies at z = 12.59, and the other at about 0.", "cell": [[6.333, 0.0, 0.0], [-2.327, 8.863, 0.0], [0.0, 0.0, 25.183]], "atoms": ["Ru 3.86 4.44 0.98", "Ru 1.26 4.12 1.04", "Ru 2.09 6.61 1.25", "Ru -0.44 6.10 1.46", "Ru 0.39 8.69 1.62", "Ru 4.12 8.22 1.99", "Ru 0.96 1.82 2.15", "Ru 4.70 1.35 2.32", "Ru -0.75 3.81 2.70", "Ru 2.96 3.32 3.00", "Ru 3.84 5.85 3.15", "Ru 1.27 5.38 3.43", "Ru 2.11 7.87 3.61", "Ru -0.46 7.38 3.83", "Ru 2.70 0.99 4.04", "Ru 0.09 0.58 4.34", "Ru 0.96 3.03 4.62", "Ru 4.71 2.54 4.83", "Ru -0.76 5.05 5.07", "Ru 2.98 4.58 5.31", "Ru 3.85 7.09 5.54", "Ru 1.25 6.62 5.79", "Ru 4.43 0.22 6.05", "Ru -0.48 8.63 6.25", "Ru 2.70 2.24 6.51", "Ru 0.11 1.77 6.76", "Ru 0.97 4.28 6.98", "Ru 4.71 3.81 7.23", "Ru -0.76 6.32 7.48", "Ru 2.99 5.83 7.69", "Ru 3.85 8.29 7.94", "Ru 1.25 7.86 8.26", "Ru 4.43 1.48 8.46", "Ru 1.85 0.98 8.68", "Ru 2.69 3.48 8.86", "Ru 0.12 3.01 9.12", "Ru 0.99 5.55 9.35", "Ru 4.70 5.04 9.62", "Ru -0.75 7.52 10.01", "Ru 2.98 7.04 10.17", "Ru -0.16 0.65 10.30", "Ru 3.58 0.18 10.67", "Ru 4.40 2.72 10.84", "Ru 1.88 2.24 11.03", "Ru 2.72 4.71 11.26", "Ru 0.10 4.33 11.31", "Ru 0.93 6.73 12.04", "Ru -1.65 6.29 12.41", "Ru -0.75 8.82 12.45", "Ru 2.99 8.34 12.45", "Ru -0.18 1.93 12.45", "Ru 0.14 4.42 13.57", "Ru 2.75 4.74 13.63", "Ru 1.92 2.25 13.84", "Ru 4.44 2.77 14.05", "Ru 3.62 0.17 14.21", "Ru -0.11 0.64 14.59", "Ru 3.04 7.05 14.74", "Ru -0.70 7.52 14.91", "Ru 4.75 5.05 15.29", "Ru 1.05 5.55 15.59", "Ru 0.16 3.01 15.74", "Ru 2.74 3.49 16.02", "Ru 1.90 0.99 16.21", "Ru 4.47 1.49 16.42", "Ru 1.30 7.87 16.63", "Ru 3.91 8.28 16.93", "Ru 3.05 5.83 17.21", "Ru -0.71 6.32 17.43", "Ru 4.77 3.81 17.66", "Ru 1.03 4.28 17.90", "Ru 0.16 1.77 18.13", "Ru 2.76 2.25 18.38", "Ru -0.42 8.64 18.64", "Ru 4.48 0.23 18.84", "Ru 1.31 6.62 19.10", "Ru 3.89 7.10 19.35", "Ru 3.03 4.58 19.57", "Ru -0.71 5.05 19.82", "Ru 4.77 2.54 20.07", "Ru 1.02 3.03 20.28", "Ru 0.16 0.58 20.53", "Ru 2.76 1.00 20.85", "Ru -0.42 7.38 21.05", "Ru 2.16 7.89 21.27", "Ru 1.31 5.38 21.45", "Ru 3.89 5.86 21.71", "Ru 3.02 3.31 21.94", "Ru -0.69 3.82 22.21", "Ru 4.76 1.34 22.60", "Ru 1.02 1.83 22.76", "Ru 4.16 8.21 22.89", "Ru 0.42 8.68 23.26", "Ru -0.39 6.14 23.43", "Ru 2.12 6.63 23.62", "Ru 1.29 4.16 23.86", "Ru 3.91 4.54 23.90", "Ru 3.07 2.13 24.63", "Ru 5.65 2.57 25.01", "Ru 4.75 0.05 25.04", "Ru 4.19 6.93 25.04", "Ru 1.01 0.53 25.04"]}, "notes_on_the_results": {"doubts": ["In r²SCAN the cleaved cell is spin-polarised."]}, "run_times": ["search for the boundary's low forms, on the learned potential NEP89 (in LAMMPS) and the learned potential PET-MAD, 2 runs: 829 to 906 s each on 16 vCPUs (AMD EPYC).", "r²SCAN relaxation of the bulk, in our DFT code (2 atoms): 21 s on 16 vCPUs (AMD EPYC).", "r²SCAN relaxation of one form of the boundary, with single points of it and of the perfect crystal, in our DFT code, 3 runs (100 to 102 atoms): 472 to 688 s each on 16 vCPUs (AMD EPYC).", "r²SCAN single points of the bicrystal and the perfect crystal, in our DFT code, 3 runs (100 to 102 atoms): 810 to 839 s each on 32 vCPUs (AMD EPYC).", "search for the weakest cut, on the learned potential PET-MAD (102 atoms): 153 s on 16 vCPUs (AMD EPYC).", "r²SCAN relaxation and single point of the cleaved cell, in our DFT code, 2 runs (102 atoms): 8,542 to 9,462 s each on 32 vCPUs (AMD EPYC).", "PBEsol relaxation of the bulk, in our DFT code (2 atoms): 17 s on 16 vCPUs (AMD EPYC).", "PBEsol single points of the bicrystal and the perfect crystal, in our DFT code (102 atoms): 1,005 s on 16 vCPUs (AMD EPYC).", "PBEsol single point of the cleaved cell, in our DFT code (102 atoms): 684 s on 32 vCPUs (AMD EPYC).", "RPBE relaxation of the bulk, in our DFT code (2 atoms): 17 s on 16 vCPUs (AMD EPYC).", "RPBE single points of the bicrystal and the perfect crystal, in our DFT code (102 atoms): 889 s on 16 vCPUs (AMD EPYC).", "RPBE single point of the cleaved cell, in our DFT code (102 atoms): 1,238 s on 32 vCPUs (Intel Xeon)."]}